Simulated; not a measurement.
{"material": "RuAl(110) on SrO-ended SrTiO₃(001) (cubic perovskite structure)", "family": "metal films on ceramics with which they would react", "design": {"metal": "RuAl(110)", "substrate": "SrTiO3(001):SrO"}, "interface": "RuAl(110) on SrO-ended SrTiO₃(001) (cubic perovskite structure)", "metal_structure": "caesium chloride", "model": "A clean film on a clean face, at 0 K. It is strained to a common cell with at least six of its atoms to a layer, and never to a smaller one or a multiple of that, even where the two lattices match, so it usually meets the face at many different sites. The work of adhesion is the work to part them, or twice the metal's surface energy if that is less. The contact angle follows from it by the Young–Dupré equation.", "method": "r²SCAN+rVV10 with PAW at 450 eV, in the DFT code. The learned potential PET-MAD searched for the face's reconstruction and the film's placing, and DFT relaxed the lowest that it found, with the ceramic's lower half held and the film's outer layers rigid. There is no dipole correction. Each material's crystal and surface energy, and an insulator's band edges, were calculated once beforehand, and aren't among this design's timed runs.", "check_against_measurements": {"summary": "This method failed its check. On 45 pairs that would react, changes in the work of adhesion were 1.3 J/m² from those of liquid drops, mostly read at second hand, where 0.45 was allowed and predicting none gives 0.94. Under half of the large changes had the right sign. The drops' works were divided by 0.78, for temperature. A real drop lies on the products of its reaction, while this film lies on the unreacted crystal. The angle was not scored, and the height and any barrier are unchecked.", "properties": {}}, "warnings": ["A barrier below about 1 eV may be no barrier at all, since r²SCAN's Fermi level stops near its own conduction edge, which lies up to 0.8 eV below HSE06's.", "There is no Hubbard U, and no spin unless the metal is a magnet, so electrons that pass to the oxide's cations are poorly described.", "The film is perfectly ordered, and none of its elements is let gather at a face. Its contact angle is only formal."], "work_of_adhesion_J_per_m2": 0.93, "work_to_part_J_per_m2": 0.93, "work_to_part_before_sides_relax_J_per_m2": 1.41, "work_to_part_by_PET_MAD_J_per_m2": 0.6, "given_back_as_sides_relax_J_per_m2": {"film": 0.34, "ceramic": 0.14}, "contact_angle_degrees": 131, "metal_surface_energy_J_per_m2": 2.7, "ceramic_surface_energy_mean_of_both_faces_J_per_m2": 1.43, "first_layer_above_highest_ceramic_atom_angstrom": 2.42, "first_layer_to_nearest_ceramic_atom": {"Al–Sr": {"least_angstrom": 3.1, "mean_angstrom": 3.31, "film_atoms": 6, "film_atoms_near_the_least": 5, "near_means_within_angstrom": 0.35}, "Al–O": {"least_angstrom": 1.84, "mean_angstrom": 3.08, "film_atoms": 6, "film_atoms_near_the_least": 1, "near_means_within_angstrom": 0.35}, "Al–Ti": {"least_angstrom": 4.07, "mean_angstrom": 4.85, "film_atoms": 6, "film_atoms_near_the_least": 1, "near_means_within_angstrom": 0.35}, "Ru–Sr": {"least_angstrom": 3.07, "mean_angstrom": 3.3, "film_atoms": 6, "film_atoms_near_the_least": 3, "near_means_within_angstrom": 0.35}, "Ru–O": {"least_angstrom": 2.22, "mean_angstrom": 3.03, "film_atoms": 6, "film_atoms_near_the_least": 1, "near_means_within_angstrom": 0.35}, "Ru–Ti": {"least_angstrom": 4.24, "mean_angstrom": 4.81, "film_atoms": 6, "film_atoms_near_the_least": 1, "near_means_within_angstrom": 0.35}}, "in_the_top_angstrom_of_a_cell_of_the_bare_face": "1 O and 1 Sr", "area_angstrom2": 75.9, "film_principal_strains": [0.0349, -0.0243], "angle_as_laid_between_film_shortest_in_plane_bond_and_face_shortest_repeat_degrees": 7.1, "k_mesh": [3, 3, 1], "electron_barrier_with_HSE06_edges_eV": 0.82, "ceramic_HSE06_gap_on_its_mesh_eV": 3.36, "barrier_range_over_the_middle_atoms_eV": 0.54, "barrier_definition": "The bulk's HSE06 conduction edge, lined up on the electrostatic potential at the slab's middle atoms, less the slab's r²SCAN+rVV10 Fermi level. The range is the span of those atoms' line-ups. That span is between single sites of a thin, relaxed slab, and isn't the mean's error. In 173 test designs the innermost atoms alone moved the mean by at most about 0.25 eV.", "bulk_HSE06_and_r2SCAN_edges_seconds_on_16_CPUs": 19, "crystals": ["RuAl is indexed in Pm-3m, with a = 2.977 Å, as DFT relaxed it. It started from the Crystallography Open Database's entry 1527371, which PET-MAD relaxed first."], "structure_relaxed_by_PET_MAD": {"cell_angstrom": [[3.897, 7.794, 0.0], [-7.794, 3.897, 0.0], [0.0, 0.0, 29.76]], "elements": ["Sr", "Sr", "Sr", "Sr", "Sr", "O", "O", "O", "O", "O", "Ti", "Ti", "Ti", "Ti", "Ti", "O", "O", "O", "O", "O", "O", "O", "O", "O", "O", "Sr", "Sr", "Sr", "Sr", "Sr", "O", "O", "O", "O", "O", "Ti", "Ti", "Ti", "Ti", "Ti", "O", "O", "O", "O", "O", "O", "O", "O", "O", "O", "Sr", "Sr", "Sr", "Sr", "Sr", "O", "O", "O", "O", "O", "Ti", "Ti", "Ti", "Ti", "Ti", "O", "O", "O", "O", "O", "O", "O", "O", "O", "O", "Al", "Al", "Al", "Al", "Al", "Al", "Ru", "Ru", "Ru", "Ru", "Ru", "Ru", "Al", "Al", "Al", "Al", "Al", "Al", "Ru", "Ru", "Ru", "Ru", "Ru", "Ru", "Al", "Al", "Al", "Al", "Al", "Al", "Ru", "Ru", "Ru", "Ru", "Ru", "Ru", "Al", "Al", "Al", "Al", "Al", "Al", "Ru", "Ru", "Ru", "Ru", "Ru", "Ru"], "positions_angstrom": [[-3.919, 3.876, 15.102], [-3.866, 7.824, 15.05], [-3.875, 11.696, 15.055], [-0.0, 3.835, 15.071], [-0.026, 7.806, 15.127], [-1.971, 2.037, 15.252], [-2.055, 5.8, 15.544], [-1.942, 9.75, 15.193], [-5.935, 5.835, 15.217], [2.147, 5.791, 15.377], [-1.961, 1.948, 13.378], [-1.952, 5.833, 13.259], [-1.942, 9.744, 13.341], [-5.849, 5.842, 13.361], [1.961, 5.839, 13.397], [0.004, 9.736, 13.261], [-3.876, 5.847, 13.335], [-3.895, 9.738, 13.241], [-0.012, 1.945, 13.249], [-0.007, 5.841, 13.478], [-1.944, 3.921, 13.311], [-1.929, 7.76, 13.343], [-5.84, 3.897, 13.244], [-5.848, 7.802, 13.297], [1.941, 7.784, 13.373], [-3.923, 3.869, 11.298], [-3.924, 7.82, 11.298], [-0.005, 0.005, 11.305], [0.022, 3.862, 11.3], [0.025, 7.82, 11.301], [-1.957, 1.942, 11.33], [-1.912, 5.85, 11.385], [-1.94, 9.709, 11.313], [-5.828, 5.864, 11.321], [1.9, 5.858, 11.373], [-1.949, 1.949, 9.406], [-1.949, 5.846, 9.406], [-1.949, 9.743, 9.406], [-5.846, 5.846, 9.406], [1.948, 5.846, 9.406], [-3.897, 1.949, 9.406], [-3.897, 5.846, 9.406], [-3.897, 9.743, 9.406], [0.0, 1.949, 9.406], [0.0, 5.846, 9.406], [-1.949, 3.897, 9.406], [-1.949, 7.794, 9.406], [-5.846, 3.897, 9.406], [1.948, 3.897, 9.406], [1.948, 7.794, 9.406], [-3.884, 3.912, 7.338], [-3.884, 7.809, 7.338], [-7.781, 3.912, 7.338], [0.014, 3.912, 7.338], [0.014, 7.809, 7.338], [-1.96, 1.939, 7.431], [-1.96, 5.836, 7.431], [-1.96, 9.734, 7.431], [-5.857, 5.836, 7.431], [1.937, 5.836, 7.431], [-1.901, 1.997, 5.595], [-1.901, 5.894, 5.595], [-1.901, 9.791, 5.595], [-5.798, 5.894, 5.595], [1.996, 5.894, 5.595], [-0.046, 9.705, 5.501], [-3.943, 5.808, 5.501], [-3.943, 9.705, 5.501], [-0.046, 1.911, 5.501], [-0.046, 5.808, 5.501], [-1.991, 3.857, 5.5], [-1.991, 7.754, 5.5], [-5.888, 3.857, 5.5], [1.906, 3.857, 5.5], [1.906, 7.754, 5.5], [-2.944, 10.735, 18.024], [-0.949, 14.814, 18.038], [-5.483, 12.152, 18.017], [-3.562, 15.988, 18.105], [-8.098, 13.472, 18.057], [-6.099, 17.323, 17.373], [-0.686, 12.171, 18.051], [-2.569, 8.218, 17.986], [-3.114, 13.34, 17.92], [-5.32, 9.571, 17.568], [-5.797, 14.689, 17.844], [-7.767, 10.869, 18.049], [-1.938, 12.796, 20.101], [-3.9, 8.893, 20.004], [-4.529, 14.084, 19.996], [-6.458, 10.164, 20.035], [-7.096, 15.357, 20.018], [-9.084, 11.496, 20.08], [-1.607, 10.192, 20.096], [0.38, 14.07, 20.015], [-4.209, 11.47, 20.062], [-2.242, 15.399, 20.092], [-6.797, 12.771, 20.089], [-4.9, 16.688, 20.024], [-2.903, 10.834, 22.154], [-0.954, 14.731, 22.154], [-5.501, 12.132, 22.154], [-3.553, 16.03, 22.154], [-8.099, 13.432, 22.154], [-6.151, 17.329, 22.154], [-0.63, 12.132, 22.155], [-2.578, 8.235, 22.155], [-3.228, 13.432, 22.155], [-5.176, 9.534, 22.155], [-5.826, 14.73, 22.155], [-7.774, 10.834, 22.155], [-1.929, 12.782, 24.26], [-3.877, 8.885, 24.26], [-4.527, 14.081, 24.26], [-6.475, 10.184, 24.26], [-7.125, 15.38, 24.26], [-9.073, 11.483, 24.26], [-1.604, 10.184, 24.26], [0.345, 14.081, 24.26], [-4.202, 11.483, 24.26], [-2.254, 15.38, 24.26], [-6.8, 12.782, 24.26], [-4.852, 16.679, 24.26]]}, "structure_relaxed_by_DFT": {"cell_angstrom": [[3.897, 7.794, 0.0], [-7.794, 3.897, 0.0], [0.0, 0.0, 29.76]], "elements": ["Sr", "Sr", "Sr", "Sr", "Sr", "O", "O", "O", "O", "O", "Ti", "Ti", "Ti", "Ti", "Ti", "O", "O", "O", "O", "O", "O", "O", "O", "O", "O", "Sr", "Sr", "Sr", "Sr", "Sr", "O", "O", "O", "O", "O", "Ti", "Ti", "Ti", "Ti", "Ti", "O", "O", "O", "O", "O", "O", "O", "O", "O", "O", "Sr", "Sr", "Sr", "Sr", "Sr", "O", "O", "O", "O", "O", "Ti", "Ti", "Ti", "Ti", "Ti", "O", "O", "O", "O", "O", "O", "O", "O", "O", "O", "Al", "Al", "Al", "Al", "Al", "Al", "Ru", "Ru", "Ru", "Ru", "Ru", "Ru", "Al", "Al", "Al", "Al", "Al", "Al", "Ru", "Ru", "Ru", "Ru", "Ru", "Ru", "Al", "Al", "Al", "Al", "Al", "Al", "Ru", "Ru", "Ru", "Ru", "Ru", "Ru", "Al", "Al", "Al", "Al", "Al", "Al", "Ru", "Ru", "Ru", "Ru", "Ru", "Ru"], "positions_angstrom": [[-3.929, 3.868, 15.072], [-3.866, 7.825, 15.032], [-3.87, 11.684, 15.025], [0.004, 3.826, 15.041], [-0.003, 7.809, 15.104], [-1.979, 2.054, 15.227], [-2.05, 5.78, 15.487], [-1.934, 9.749, 15.166], [-5.956, 5.818, 15.2], [2.147, 5.807, 15.354], [-1.954, 1.948, 13.344], [-1.949, 5.83, 13.262], [-1.932, 9.738, 13.316], [-5.846, 5.832, 13.338], [1.967, 5.836, 13.348], [0.003, 9.735, 13.228], [-3.883, 5.846, 13.32], [-3.899, 9.737, 13.228], [-0.014, 1.943, 13.226], [-0.006, 5.84, 13.451], [-1.946, 3.917, 13.272], [-1.935, 7.758, 13.319], [-5.841, 3.894, 13.218], [-5.848, 7.801, 13.288], [1.94, 7.787, 13.35], [-3.915, 3.872, 11.286], [-3.912, 7.809, 11.289], [0.004, 0.006, 11.291], [0.016, 3.862, 11.29], [0.019, 7.817, 11.292], [-1.955, 1.941, 11.321], [-1.915, 5.85, 11.372], [-1.95, 9.706, 11.305], [-5.827, 5.868, 11.317], [1.898, 5.858, 11.37], [-1.949, 1.949, 9.406], [-1.949, 5.846, 9.406], [-1.949, 9.743, 9.406], [-5.846, 5.846, 9.406], [1.948, 5.846, 9.406], [-3.897, 1.949, 9.406], [-3.897, 5.846, 9.406], [-3.897, 9.743, 9.406], [0.0, 1.949, 9.406], [0.0, 5.846, 9.406], [-1.949, 3.897, 9.406], [-1.949, 7.794, 9.406], [-5.846, 3.897, 9.406], [1.948, 3.897, 9.406], [1.948, 7.794, 9.406], [-3.884, 3.912, 7.338], [-3.884, 7.809, 7.338], [-7.781, 3.912, 7.338], [0.014, 3.912, 7.338], [0.014, 7.809, 7.338], [-1.96, 1.939, 7.431], [-1.96, 5.836, 7.431], [-1.96, 9.734, 7.431], [-5.857, 5.836, 7.431], [1.937, 5.836, 7.431], [-1.901, 1.997, 5.595], [-1.901, 5.894, 5.595], [-1.901, 9.791, 5.595], [-5.798, 5.894, 5.595], [1.996, 5.894, 5.595], [-0.046, 9.705, 5.501], [-3.943, 5.808, 5.501], [-3.943, 9.705, 5.501], [-0.046, 1.911, 5.501], [-0.046, 5.808, 5.501], [-1.991, 3.857, 5.5], [-1.991, 7.754, 5.5], [-5.888, 3.857, 5.5], [1.906, 3.857, 5.5], [1.906, 7.754, 5.5], [-2.973, 10.713, 18.028], [-0.935, 14.897, 18.027], [-5.449, 12.206, 18.008], [-3.593, 15.972, 18.095], [-8.096, 13.503, 18.051], [-6.073, 17.333, 17.32], [-0.668, 12.231, 18.071], [-2.536, 8.194, 17.981], [-3.077, 13.351, 17.923], [-5.376, 9.635, 17.558], [-5.821, 14.718, 17.818], [-7.759, 10.877, 18.057], [-1.946, 12.806, 20.122], [-3.899, 8.909, 20.02], [-4.535, 14.104, 19.998], [-6.455, 10.17, 20.071], [-7.097, 15.352, 20.041], [-9.089, 11.518, 20.093], [-1.614, 10.207, 20.069], [0.382, 14.07, 19.979], [-4.21, 11.499, 20.056], [-2.249, 15.4, 20.07], [-6.8, 12.773, 20.062], [-4.911, 16.723, 20.012], [-2.907, 10.845, 22.136], [-0.958, 14.742, 22.136], [-5.505, 12.144, 22.136], [-3.557, 16.041, 22.136], [-8.103, 13.443, 22.136], [-6.155, 17.34, 22.136], [-0.634, 12.144, 22.136], [-2.582, 8.247, 22.136], [-3.232, 13.443, 22.136], [-5.18, 9.546, 22.136], [-5.83, 14.742, 22.136], [-7.778, 10.845, 22.136], [-1.933, 12.794, 24.241], [-3.881, 8.897, 24.241], [-4.531, 14.093, 24.241], [-6.479, 10.196, 24.241], [-7.129, 15.392, 24.241], [-9.077, 11.495, 24.241], [-1.608, 10.196, 24.241], [0.341, 14.093, 24.241], [-4.206, 11.495, 24.241], [-2.258, 15.392, 24.241], [-6.804, 12.794, 24.241], [-4.856, 16.691, 24.241]]}, "notes_on_the_results": {"warnings": ["The ceramic's top, from which the height is taken, is at its highest O, and 0.24 Å above the bare face's. Of the atoms in its outer 1 Å, 2 of 5 O have risen by 0.11 to 0.24 Å. The rest have kept their heights within 0.1 Å.", "By PET-MAD's energies of known phases, these two would react, by 0.04 eV an atom. This is their contact before any new phase has grown."]}, "run_times": ["search of a film's placings with PET-MAD (123 atoms): 166 s on 16 vCPUs (AMD EPYC).", "r²SCAN+rVV10 relaxation of a slab, 5 runs (48 to 123 atoms): 63 to 574 s each on 16 vCPUs (Intel Xeon).", "r²SCAN+rVV10 levels of a slab (123 atoms): 103 s on 16 vCPUs (Intel Xeon)."]}